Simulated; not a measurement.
{"formula": "K3Np(PO4)2", "space_group": "P2_1/m", "property": "Mössbauer parameters", "of": {"nucleus": "237Np"}, "method": {"name": "r²SCAN", "program": "dft", "known_error": "In our tests its isomer shifts missed 6 measured ones by 6 mm/s on average, of a range of 92."}, "notes": ["The parameters are for atoms at rest. They are calculated with harder PAW data than usual. Velocities are for the γ ray of 59.54 keV. They are calculated without the U, on the structure and in the magnetic order that r²SCAN+U gave. The coupling is eQVzz, for the ground level's tabulated quadrupole moment Q of +3886 mb (Stone, IAEA, INDC(NDS)-0833, 2021).", "The isomer shift is against NpAl₂, from the density at the nucleus by a straight line that is fitted to the measured shifts of 6 sites. So few sites, of which only one is in a metal, make the known error itself unsure. The one of Np(VI) was missed by 16 mm/s when it was left out of the fit. We haven't compared this nucleus's calculated couplings with measured ones.", "Spin–orbit coupling is left out, which can move the gradients at and beside Np. In our tests it moved some heavy elements' by next to nothing, and Bi's in Bi₂Se₃ by over half.", "The gradients are those of the magnetic state, whose order, uneven filling of the orbitals or slight distortion can give a site a gradient or an asymmetry that the structure's symmetry forbids.", "The remaining notes are on the crystal's structure and ground state.", "The ground state's moments on neptunium are the spins alone, without the orbital moments that spin–orbit coupling brings. The real moments on neptunium, and their order, may be quite different, or they may vanish.", "With spin–orbit coupling a gap in r²SCAN+U is usually too narrow, so it needn't be nearer the real one than the gap without.", "r²SCAN+U can choose the wrong magnetic order, or give one to a crystal that really has none."], "caution": "The crystal's structure or ground state is in some doubt; see the notes after the results.", "structure": {"cell": {"a": 7.471, "b": 5.628, "c": 9.61, "beta": 90.81}, "sites": [["K", "2e", 0.0101, 0.25, 0.1907], ["K", "2e", 0.2983, 0.25, 0.9158], ["K", "2e", 0.8612, 0.25, 0.5944], ["Np", "2e", 0.5088, 0.25, 0.2928], ["P", "2e", 0.3001, 0.25, 0.5742], ["P", "2e", 0.7376, 0.25, 0.9153], ["O", "2e", 0.2181, 0.25, 0.4254], ["O", "2e", 0.5059, 0.25, 0.5604], ["O", "2e", 0.6823, 0.25, 0.0701], ["O", "2e", 0.9404, 0.25, 0.9005], ["O", "4f", 0.2398, 0.0257, 0.6535], ["O", "4f", 0.3427, 0.5263, 0.1561]], "relaxed_in": "r²SCAN+U (U = 1 eV on Np)", "starting_structure": "a guess, made by putting other elements into another crystal's structure, and relaxing or resizing it with learned potentials"}, "values": {"sites": {"Np": {"isomer_shift_mm_per_s": 35, "quadrupole_coupling_mm_per_s": null}}}, "ground_state": {"method": "r²SCAN+U", "program": "dft", "energy_above_hull_meV_per_atom": 0, "magnetic_order": "ferromagnetic", "kind_of_order_is_decided_in_this_method": false}, "notes_on_the_results": {"notes": ["At Np the calculation gives a quadrupole coupling eQVzz of −61.43 mm/s, from Vzz = −31.4 at 42° to its shortest bond (to O) and η = 0.58, with Vzz in 10²¹ V/m².", "No quadrupole coupling is given as a value, since the f shell may be partly filled, and this calculation can't be relied on for which of its orbitals are filled.", "No hyperfine field is given, since at Np it usually comes mostly from the 5f electrons' orbital moment, which needs spin–orbit coupling.", "The remaining notes are on the crystal's structure and ground state.", "The magnetic order is undecided, since the lowest states are too close to rank with confidence.", "The gap depends on the order: in r²SCAN+U and on the same k-points, another state, with opposed spins and no net moment, has a gap that is 0.08 eV wider.", "The electrons with a U may settle in several states, and this is the lowest that a search found in this cell."]}, "run_times": {"this_property": ["r²SCAN single point, 2 runs (28 atoms, spin-polarised): 31 s (24 k-points) and 70 s (96 k-points) on 16 vCPUs (Intel Xeon).", "r²SCAN single point with electric field gradients (28 atoms, 96 k-points, spin-polarised, 800 eV cutoff): 2.1 min on 16 vCPUs (Intel Xeon).", "Together these used 61 vCPU-minutes."]}}